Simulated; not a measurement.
{"formula": "CrPO4", "space_group": "Cmcm", "property": "vacancy", "of": {"defect": "P vacancy", "charge": 0}, "method": {"name": "r²SCAN+U (U = 1 eV on Cr) supercell, relaxed in a fixed cell", "program": "dft", "known_error": ""}, "notes": ["It is in an antiferromagnetic supercell of 96 atoms that repeats every 10.4 Å.", "No start put an electron or a hole on a chosen atom, so a lower state in which one is trapped may have been missed.", "In the compound the chemical potential of P is at most its element's, and wherever it is lower, the vacancy costs less by as much.", "Only the neutral defect was calculated, though in a crystal with a gap a charged one may cost less.", "The remaining notes are on the crystal's structure and ground state.", "In our tests on oxides, the gap in r²SCAN with a U missed measured ones by 0.5 eV on average, and was about as often too wide as too narrow.", "r²SCAN+U can choose the wrong magnetic order, or give one to a crystal that really has none."], "values": {"formation_energy_with_its_atom_put_in_its_element_eV": 11.0, "the_same_with_no_atom_moved_eV": 14.63, "element_as": "black P (space group Cmce; measured enthalpies usually start from red P or else from white P, which lies higher)", "change_of_net_moment_muB": 1.0}, "structure": {"cell": {"a": 5.184, "b": 7.79, "c": 6.134}, "sites": [["Cr", "4a", 0, 0, 0], ["P", "4c", 0, 0.3496, 0.25], ["O", "8f", 0, 0.2459, 0.0429], ["O", "8g", 0.2454, 0.4697, 0.25]], "relaxed_in": "r²SCAN+U (U = 1 eV on Cr)", "starting_structure": "a calculated one from the Materials Project"}, "ground_state": {"method": "r²SCAN+U", "program": "dft", "energy_above_hull_meV_per_atom": 0, "magnetic_order": "antiferromagnetic"}, "notes_on_the_results": {"notes": ["Relaxing moves the nearest atoms: 4 O by between 0.39 Å inwards and 0.29 Å outwards. The distances that shorten by 0.4 Å or more, to under 3.6 Å, are 1 O–O from 2.54 to 1.31 Å, 2 Cr–O from 3.40 to 2.78 Å, 3 O–O from 4.02 to 3.49 Å and 1 O–O from 4.02 to 3.58 Å.", "The crystal's gap in r²SCAN+U is 2.48 eV, and the vacancy leaves 2.0 empty states in it, about 1.2 eV above the valence band, and 1.0 empty states in it, about 1.9 eV above the valence band.", "A learned potential (PET-OMat) gave DFT its first guess. It also pushed the atoms around this vacancy to look for other minima, and the lowest that it reached in that way led DFT to a higher form. Seven further starting structures for DFT had a new bond or two between the vacancy's anions, or one anion moved into the empty site. One of the second kind gave the lowest form. Also relaxed: the same site from a pushed guess, 0.02 eV higher (its largest move is O's 0.68 Å and its shortest new contact is O–O at 1.31 Å); the same site from the undistorted crystal, 1.25 eV higher (its largest move is O's 0.26 Å and its highest filled level lies about 0.9 eV above the valence band); the same site from a starting structure with bonded anions, 1.88 eV higher (its largest move is O's 1.28 Å, its shortest new contact is O–O at 1.33 Å and its highest filled level lies about 0.8 eV above the valence band); the same site from a starting structure with an anion in the empty site, 2.48 eV higher; the same site from a starting structure with bonded anions, 3.75 eV higher; the same site from a starting structure with bonded anions, 4.06 eV higher."]}, "run_times": {"this_property": ["The learned potential PET-OMat, relaxations of a supercell with a vacancy (95 atoms, 1 defect position): 2.1 min on 16 vCPUs (AMD EPYC).", "r²SCAN+U relaxation in a fixed cell, 10 runs (8 k-points, spin-polarised): from 71 s (96 atoms, 6 steps) to 4.2 min (95 atoms, 16 steps) on 16 vCPUs, summing to 28 min.", "r²SCAN+U single point, 6 runs (spin-polarised): from 9 s (12 atoms, 216 k-points) to 4.1 min (95 atoms, 8 k-points) on 16 vCPUs (AMD EPYC), summing to 11 min.", "r²SCAN+U single point (12 atoms, 64 k-points, spin-polarised): 13 s on 4 vCPUs (AMD EPYC).", "Together these used 11 vCPU-hours.", "Its runs, timed or not, include those on the perfect crystal, but not any shared ones behind its element's energy."]}}